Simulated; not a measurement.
{"title": "A matched pair for the selective deposition of Mo: MoCp₂H₂, with SiMe₃(NMe₂) as the inhibitor, on W(110) and on Si₃N₄", "precursor": "MoCp₂H₂ [bis(cyclopentadienyl)dihydridomolybdenum]", "inhibitor": "SiMe₃(NMe₂) [(dimethylamino)trimethylsilane]", "co-reactant": "H₂ [hydrogen]", "series": ["Selective deposition: each precursor, after SiMe₃(NMe₂) [(dimethylamino)trimethylsilane], on two surfaces. The first is bare W(110), and the second is amorphous Si₃N₄ with 4.3 NH₂ and 4.3 NH per nm²", "Selective deposition: MoCp₂H₂ [bis(cyclopentadienyl)dihydridomolybdenum], after each inhibitor, on two surfaces. The first is bare W(110), and the second is amorphous Si₃N₄ with 4.3 NH₂ and 4.3 NH per nm²"], "method": "Plane-wave PAW DFT, on periodic slabs. Learned potentials quenched any glass and proposed the poses and paths, and r²SCAN+rVV10 refined the lowest, so it gives the structures, bond lengths and charges. The other functionals' energies are single points on those structures, with hybrids only where the slab has a gap. A lower pose or path may exist, and only a few sorts of first reaction were searched. On a layer those were up to three sorts at what is left of the surface, and one attack on the inhibitor.", "known_errors": "Such calculations failed our test of whether they predict a measured selectivity. A kinetic rule, which we fixed beforehand, turned their energies into a call of growth on one surface, on the other, or with no selectivity. It was right for 22 of 50 published cases (44%), where always saying “no selectivity” is right for 25. Of the 25 selective cases it got 6 and had 3 backwards, and it called 9 of the other 25 selective. Where all the functionals agreed it was right for 19 of 38. On 24 further cases it got 11, as does that same guess. This tests the slabs, the energies and that rule together, and says nothing of any one energy's accuracy. The simpler comparisons of rates that are given here weren't tested themselves, and neither they nor the methods' agreement should be read as a forecast of whether or where a film grows. Each surface is one small, ideal patch, which is taken to stay as it is. A rate is that of the most reactive site that was found, however scarce, so a face with few such sites can seem as reactive as one with many. Steps, grain boundaries, dirt, later reactions, the precursor's decomposition in the gas and the growth of nuclei are left out, so a ratio of first steps' rates isn't a film's selectivity. This method's transition states missed our check against measurements: r²SCAN+rVV10 put 18 of 19, mostly of small molecules on silicon and metals, lower against the gas than experiments do, and was off by 0.38 eV on average (76% of their mean size, or 3.7 decades in a rate at 250 °C), and rev-vdW-DF2 by 0.30 eV (59%). A second check judged r²SCAN+rVV10's mean errors by pass marks that we fixed beforehand. Its measurements are mostly of small molecules, and its desorptions mostly of weakly bound ones, near 200 K. The 55 free-energy barriers to desorption from metals were 22% off, mostly too high, which passes, but is no better than guessing one value for all (rev-vdW-DF2 was 30% off, mostly too low, and misses). Without Au and Ag r²SCAN+rVV10's error is 32%, which would miss. The 31 on bare oxides and graphite were 18% off, which passes (rev-vdW-DF2 was 29% off, and misses). The 20 prefactors of desorption were 1.5 decades off, mostly too high, which only just passes, but is no better than guessing one value for all. The 16 free-energy barriers to a first reaction on metals were 26% off, mostly too low, which misses (rev-vdW-DF2 was 26% off, mostly too low, and misses). The 14 free-energy barriers to a layer's decomposition on metals were 51% off, mostly too high, which misses, and is no better than guessing one value for all (rev-vdW-DF2 was 50% off, and misses). The worst was four times too high, in a perfect layer that left its fragments no free site, and 3 more layers gave no value. The 10 chances that a precursor reacts at a collision were 4.2 decades off, too high in 8, which misses, and is no better than guessing one value for all (rev-vdW-DF2 was 4.0 decades off, too high in 8, and misses). About half of those references are our estimates from the dose that saturates a face, whereas the calculation is for its best site. The 12 chances that H₂ or CH₄ reacts at a collision with a metal were 1.6 decades off, too high in 12, which passes (rev-vdW-DF2 was 1.0 decades off, too high in 10, and passes). The 43 full layers' densities were 27% off, which misses. On metals the outcome was right for 42 of 43 molecules that react on heating, and 18 of 27 that leave whole, which misses. Another 5 of its slowest cases hadn't ended. No rate was checked for a precursor of Mo, Ru or Hf, on a native oxide, or for any precursor on a layer. The Si₃N₄ slab isn't in its lowest form. The values here count from the slab as it was prepared, unless they say otherwise.", "definitions": "Energies are electronic ones, in eV, with no zero-point term. A binding energy, a top and a reaction energy count from the surface and the molecule apart, and are negative where they lie lower. A reaction's top is its highest saddle, or what stands in for one, and its products may lie higher still. Its barrier is that top above the whole molecule's bound state, as it's given. No barrier was searched between that state and the gas or a path's start, so the desorption barrier is taken as the binding's size. A reaction's values are those of the site where its path was followed, and its product may lie lower at another. A table of the fastest reaction's rates takes each method's own fastest at each temperature. But on a layer each reaction's way in from the gas was followed too, and gives the top where it's the harder step. A layer's loss counts from the intact layer, with any co-reactant apart. It's that of one of the better-held molecules, so a weaker one may go sooner, and the last ones later. A method that has no value for it is given r²SCAN+rVV10's in the fates. Those and the uptakes are a freshly dosed layer's, before any co-reactant. A star marks what is bound to the surface, and ·H a molecule or ligand that has taken up a hydrogen.", "rates": {"about": "Rates are by transition-state theory, from each named method's energies on r²SCAN+rVV10's structures, with a value for each temperature. The spread is the range of the methods' logarithms. rev-vdW-DF2 and optB88-vdW are close kin, so their agreement shows little. Gases are ideal, with their translation, rigid rotation, symmetry number and spin. Calculated vibrations are r²SCAN+rVV10's harmonic ones, of the whole molecule and of the surface's light atoms that it engages. A small imaginary one counts as real, and any under 50 cm⁻¹ is raised to that. Estimated vibrations come from a rule of ours, which turns a gas's rigid motions into soft vibrations and is fitted to calculated ones, so their prefactors are only typical ones. On 919 calculated states, most of them outside that fit, it misses the free energy's thermal part by 12% on average (about 13-fold in a rate at 280 °C), and by far more with bulky ligands, so it's shifted to match a like calculated state where there is one. For a bulky precursor that is bonded or reacting on an insulator's layer, that shift instead comes from fits of ours to how tightly its structure is held, made on about 4,000 calculated states. With each face left out in turn, they miss those states' thermal part by 5% on average (about threefold in a rate at 250 °C). They're less sure in the most crowded states, and at a top that is no saddle. On a conductor's layer the same fits are used, and are less sure, since they were made on insulators. They're corrected there by half of their mean miss on the clean face, for that precursor or else for others. Every site is taken to cover 0.2 nm², to match the calculated one, to ignore its neighbours and to trap each molecule that strikes it while it's empty. Desorption follows from that by detailed balance. “At once” marks a constant over kT/h, about 10¹³ s⁻¹, where this theory fails and no spread is given. A reaction's rate is how fast an unreacted site is converted for good, if that were its only reaction. A product can fall back until its by-product leaves, or until a further step uses it up, which is assumed to take a second. Only the time that a site spends unreacted is counted, so a rate can exceed that step's. A layer's group that leaves as a molecule counts as lost only once it's in the gas. An H atom that splits off an arriving molecule on a metal is assumed not to return. The rate includes the wait for a molecule, so it can't exceed the collisions, and methods that all reach that limit may still differ on the barrier. Tunnelling, other conformers and a weakly bound molecule's free gliding are left out, so the spread isn't the whole error. These are single steps on an ideal face, and not rates of growth.", "celsius": [150, 250, 350], "pressures_Pa": {"precursor": 10, "inhibitor": 100, "co-reactant": 100}}, "surfaces": {"W(110)": {"is": "bare W(110)", "work_function_eV": {"r²SCAN+rVV10": 4.99}}, "Si₃N₄": {"is": "amorphous Si₃N₄ with 4.3 NH₂ and 4.3 NH per nm²", "note": "This is one patch of 1.2 nm² of one glass, whose sites differ from each other and from other patches'. Its top has tetrahedra that share an edge, which may be unusually reactive.", "slab's_band_edges_from_the_vacuum_eV": {"r²SCAN+rVV10": {"highest_filled": -4.53, "lowest_empty": -0.76}, "HSE06-D3(BJ)": {"highest_filled": -5.15, "lowest_empty": -0.75}}}}, "precursor_on_the_clean_surfaces": {"W(110)": {"cell": "1.13 nm², 64 atoms before the gas, 3×3 k-points and 510 eV", "doubts": ["Some of these results are doubtful; see the notes after them."], "whole_molecule": {"held_by": "4 bonds between its Mo and the face's W, 8 bonds between its C and the face's W and 2 bonds between its H and the face's W", "shortest_distances_Å": {"its Mo to the face's W": 2.56, "its C to the face's W": 2.13, "its H to the face's W": 1.91}, "its_most_stretched_bond": "Mo–C, by 105%", "bader_charge_of_the_bound_molecule_e": -1.54, "binding_energy_eV": {"r²SCAN+rVV10": -5.46, "rev-vdW-DF2": -4.85, "optB88-vdW": -4.62, "spread": "0.84 eV (15%)"}, "vibrations": "calculated", "desorption": {"log10_prefactor_per_second_at_250_C": 18.5, "log10_rate_constant_per_second": {"r²SCAN+rVV10": [-47.4, -34.8, -26.3], "rev-vdW-DF2": [-40.1, -28.9, -21.3], "optB88-vdW": [-37.4, -26.7, -19.5], "spread": [10.0, 8.1, 6.8]}}}, "fastest_reaction_by_r²SCAN+rVV10_at_250_C": {"equation": "MoCp₂H₂ → MoH(C₅H₅)₂* + H*", "doubts": ["Some of these results are doubtful; see the notes after them."], "sort": "scission of its Mo–H bond", "lengths_at_its_top_Å": {"Mo–H, parting": 2.65}, "bader_charge_of_the_gas's_atoms_at_its_end_e": -1.84, "reaction_energy_eV": {"r²SCAN+rVV10": -5.64, "rev-vdW-DF2": -4.98, "optB88-vdW": -4.74, "spread": "0.90 eV (16%)"}, "vibrations": "calculated", "log10_prefactor_per_second_at_250_C": 13.7, "notes_on_the_results": {"doubts": ["By r²SCAN+rVV10 at 250 °C its H could return within a second, so its rate holds only if that H is carried off."]}}, "other_reactions": [{"equation": "MoCp₂H₂ → MoC₁₀H₁₀* + H* + H*, in which further bonds part too", "r²SCAN+rVV10": {"reaction_energy_eV": -4.5}, "notes_on_the_results": {"doubts": ["No barrier was found.", "Bonds other than its own changed too, and the energies include that."]}}], "notes_on_the_results": {"doubts": ["The bound molecule has a bond far longer than in the gas (Mo–C, by 105%), so it's only loosely called whole. Its binding, and the barriers that count from it, are those of a molecule that has already opened or partly come apart."]}}, "Si₃N₄": {"cell": "1.16 nm², 105 atoms before the gas, 1×1 k-points and 510 eV", "whole_molecule": {"held_by": "1 dihydrogen bond between its H and the face's H", "shortest_distances_Å": {"its H to the face's H": 1.98}, "bader_charge_of_the_bound_molecule_e": 0.03, "binding_energy_eV": {"r²SCAN+rVV10": -0.87, "rev-vdW-DF2": -0.76, "optB88-vdW": -0.96, "HSE06-D3(BJ)": -0.99, "ωB97M-V": -0.96, "spread": "0.23 eV (26%)"}, "vibrations": "calculated", "desorption": {"log10_prefactor_per_second_at_250_C": 17.2, "log10_rate_constant_per_second": {"r²SCAN+rVV10": [8.2, 9.9, 11.1], "rev-vdW-DF2": [9.5, 11.0, 11.9], "optB88-vdW": [7.1, 9.1, 10.4], "HSE06-D3(BJ)": [6.7, 8.7, 10.1], "ωB97M-V": [7.1, 9.1, 10.3], "spread": [2.8, 2.3, 1.8]}}}, "fastest_reaction_by_r²SCAN+rVV10_at_250_C": {"equation": "N–H* + MoCp₂H₂ → N–MoH₂(C₅H₅)* + CpH", "sort": "exchange of its C₅H₅ with the face's N–H", "lengths_at_its_top_Å": {"N–H, parting": 1.36, "H–C, forming": 1.33, "Mo–N, forming": 2.17}, "reaction_energy_with_the_by_product_in_the_gas_eV": {"r²SCAN+rVV10": 1.8, "rev-vdW-DF2": 1.73, "optB88-vdW": 1.5, "HSE06-D3(BJ)": 1.7, "ωB97M-V": 1.82, "spread": "0.32 eV (18%)"}, "the_same_with_the_product_settled_to_a_lower_form_which_the_rates_do_not_use_eV": {"r²SCAN+rVV10": 1.36, "rev-vdW-DF2": 1.35, "optB88-vdW": 1.15, "HSE06-D3(BJ)": 1.21, "ωB97M-V": 1.31, "spread": "0.21 eV (15%)"}, "desorption_barrier_of_the_by_product_eV": {"r²SCAN+rVV10": 1.24, "rev-vdW-DF2": 1.16, "optB88-vdW": 1.24, "HSE06-D3(BJ)": 1.14, "ωB97M-V": 1.03, "spread": "0.21 eV (17%)"}, "vibrations": "calculated", "log10_prefactor_per_second_at_250_C": 11.7}, "other_reactions": [{"equation": "N–H* + MoCp₂H₂ → N–MoH(C₅H₅)₂* + H₂", "r²SCAN+rVV10": {"reaction_energy_with_the_by_product_in_the_gas_eV": -0.03}}]}}, "inhibitor_on_the_clean_surfaces": {"W(110)": {"cell": "1.13 nm², 64 atoms before the gas, 3×3 k-points and 510 eV", "whole_molecule": {"held_by": "1 bond between its N and the face's W", "shortest_distances_Å": {"its N to the face's W": 2.41}, "its_most_stretched_bond": "Si–N, by 6%", "bader_charge_of_the_bound_molecule_e": -0.08, "binding_energy_eV": {"r²SCAN+rVV10": -1.38, "rev-vdW-DF2": -1.11, "optB88-vdW": -1.14, "spread": "0.27 eV (20%)"}, "vibrations": "calculated", "desorption": {"log10_prefactor_per_second_at_250_C": 19.1, "log10_rate_constant_per_second": {"r²SCAN+rVV10": [3.1, 6.2, 8.3], "rev-vdW-DF2": [6.4, 8.8, 10.5], "optB88-vdW": [6.1, 8.6, 10.2], "spread": [3.3, 2.6, 2.2]}}}, "fastest_reaction_by_r²SCAN+rVV10_at_250_C": {"equation": "SiMe₃(NMe₂) → C₅H₁₄NSi* + H*, by C–H scission", "doubts": ["Some of these results are doubtful; see the notes after them."], "sort": "scission of one of its C–H bonds", "lengths_at_its_top_Å": {"C–H, parting": 1.39}, "bader_charge_of_the_gas's_atoms_at_its_end_e": -1.13, "reaction_energy_eV": {"r²SCAN+rVV10": -2.61, "rev-vdW-DF2": -2.16, "optB88-vdW": -2.03, "spread": "0.58 eV (22%)"}, "vibrations": "calculated", "log10_prefactor_per_second_at_250_C": 12.1, "notes_on_the_results": {"doubts": ["Its reaction energy is that of a lower form of the product, to which no way was calculated."]}}, "other_reactions": [{"equation": "SiMe₃(NMe₂) → SiMe₃* + NMe₂*", "doubts": ["Some of these results are doubtful; see the notes after them."], "r²SCAN+rVV10": {"reaction_energy_eV": -2.57}, "notes_on_the_results": {"doubts": ["No path was found.", "On its path the molecule comes near its periodic image, so the values include that contact."]}}]}, "Si₃N₄": {"cell": "1.16 nm², 105 atoms before the gas, 1×1 k-points and 510 eV", "whole_molecule": {"held_by": "1 hydrogen bond between its N and the face's H", "shortest_distances_Å": {"its N to the face's H": 2.12}, "bader_charge_of_the_bound_molecule_e": 0.01, "binding_energy_eV": {"r²SCAN+rVV10": -0.71, "rev-vdW-DF2": -0.63, "optB88-vdW": -0.85, "HSE06-D3(BJ)": -0.76, "ωB97M-V": -0.79, "spread": "0.22 eV (31%)"}, "vibrations": "calculated", "desorption": {"log10_prefactor_per_second_at_250_C": 17.7, "log10_rate_constant_per_second": {"r²SCAN+rVV10": [10.6, 12.0, 12.9], "rev-vdW-DF2": [11.5, 12.8, "at once"], "optB88-vdW": [9.0, 10.7, 11.8], "HSE06-D3(BJ)": [10.0, 11.5, 12.5], "ωB97M-V": [9.7, 11.3, 12.3], "spread": [2.5, 2.1, null]}}}, "fastest_reaction_by_r²SCAN+rVV10_at_250_C": {"equation": "N–H* + SiMe₃(NMe₂) → N–SiMe₃* + HNMe₂", "sort": "exchange of its NMe₂ with the face's N–H", "lengths_at_its_top_Å": {"N–H, parting": 1.58, "H–N, forming": 1.1, "Si–N, forming": 2.41}, "reaction_energy_with_the_by_product_in_the_gas_eV": {"r²SCAN+rVV10": -0.42, "rev-vdW-DF2": -0.34, "optB88-vdW": -0.43, "HSE06-D3(BJ)": -0.54, "ωB97M-V": -0.44, "spread": "0.20 eV (48%)"}, "desorption_barrier_of_the_by_product_eV": {"r²SCAN+rVV10": 0.5, "rev-vdW-DF2": 0.45, "optB88-vdW": 0.59, "HSE06-D3(BJ)": 0.53, "ωB97M-V": 0.55, "spread": "0.14 eV (28%)"}, "vibrations": "calculated", "log10_prefactor_per_second_at_250_C": 11.4}}}, "inhibitor_layers": {"W(110)": {"form": "a layer of SiC₅H₁₄N from SiMe₃(NMe₂), held by C–W and N–W bonds (SiMe₃(NMe₂) → SiC₅H₁₄N* + ½ H₂)", "molecules_in_the_cell": 3, "molecules_per_nm2": 2.0, "height_Å": 5.4, "bonds_to_the_face": {"Si–W": {"for_each_molecule": 0.3, "mean_Å": 3.18}, "C–W": {"for_each_molecule": 2.3, "mean_Å": 2.36}, "N–W": {"for_each_molecule": 1.0, "mean_Å": 2.4}}, "share_of_the_face_hidden_from_above": 0.84, "widest_opening_from_above_Å": 1.4, "widest_opening_with_one_missing_Å": 7.0, "energy_of_adding_the_first_eV": {"r²SCAN+rVV10": -1.63, "rev-vdW-DF2": -1.39, "optB88-vdW": -1.34, "spread": "0.29 eV (18%)"}, "loss_by_heat": {"equation": "C₅H₁₄NSi* → CH₂* + C₄H₁₂NSi*", "doubts": ["Only the scission of one of each molecule's Si–C bonds was searched. Its other bonds may part far sooner.", "Some of these results are doubtful; see the notes after them."], "reaction_energy_eV": {"r²SCAN+rVV10": -0.3, "rev-vdW-DF2": -0.24, "optB88-vdW": -0.12, "spread": "0.18 eV (60%)"}, "vibrations": "calculated and estimated", "log10_rate_of_crossing_its_top_per_molecule_per_second": {"r²SCAN+rVV10": [10.7, 11.0, 11.3], "rev-vdW-DF2": [10.5, 10.9, 11.1], "optB88-vdW": [9.7, 10.2, 10.6], "spread": [1.0, 0.8, 0.7]}, "notes_on_the_results": {"doubts": ["By r²SCAN+rVV10 at 250 °C its product mostly falls back, so its rate of crossing is an upper limit on its decomposing by this path.", "In C₅H₁₄NSi* → CH₂* + C₄H₁₂NSi* nothing was followed to the gas. Its products lie where the path ended, which may be far above their lowest places. So the molecule may decompose nearly as fast as it crosses that top."]}}, "loss_by_H₂": {"equation": "C₅H₁₄NSi* + H₂ → SiMe₃(NMe₂) + H*", "doubts": ["Some of these results are doubtful; see the notes after them."], "reaction_energy_with_the_by_product_in_the_gas_eV": {"r²SCAN+rVV10": 0.5, "rev-vdW-DF2": 0.46, "optB88-vdW": 0.57, "spread": "0.11 eV (22%)"}, "vibrations": "calculated", "log10_rate_per_molecule_per_second": {"r²SCAN+rVV10": [-5.7, -1.5, 0.9], "rev-vdW-DF2": [-3.8, -0.5, 1.5], "optB88-vdW": [-4.0, -0.6, 1.6], "spread": [1.9, 1.0, 0.7]}, "notes_on_the_results": {"doubts": ["Its path passes through a minimum at -1.58 eV in r²SCAN+rVV10, and its rate includes the wait there, with another state's vibrations standing in for that minimum's.", "Its saddle is very loose, or another motion's.", "The layer is crowded, in that its weakest molecule gains 0.3 eV less than a lone one in r²SCAN+rVV10. Any one molecule's loss can relieve that, so a fast loss may only thin the layer."]}}}, "Si₃N₄": {"no_layer": "No layer was built, since by r²SCAN+rVV10 the whole molecule leaves within a second even at 100 °C, and no reaction that was found would leave a lasting product within an hour at 1 kPa and up to 400 °C."}}, "precursor_on_a_full_layer": {"W(110)": {"note": "These take the layer as given, though r²SCAN+rVV10 doesn't show it to stay at 150 or 250 or 350 °C.", "cell": "1.48 nm², with 147 atoms in the slab and its layer, 2×2 k-points and a cutoff of 510 eV", "whole_molecule": {"held_by": "no bond or hydrogen bond, going by distances", "shortest_distances_Å": {"its Mo to an inhibitor's H": 3.2}, "height_of_its_Mo_above_the_undisturbed_layer's_highest_heavy_atom_Å": 2.2, "bader_charge_of_the_bound_molecule_e": 0.0, "binding_energy_eV": {"r²SCAN+rVV10": -0.62, "rev-vdW-DF2": -0.56, "optB88-vdW": -0.79, "spread": "0.23 eV (37%)"}, "vibrations": "estimated", "desorption": {"log10_prefactor_per_second_at_250_C": 17.0, "log10_rate_constant_per_second": {"r²SCAN+rVV10": [11.0, 12.2, 12.9], "rev-vdW-DF2": [11.6, 12.7, "at once"], "optB88-vdW": [9.0, 10.6, 11.6], "spread": [2.6, 2.1, null]}}}, "other_reactions": [{"doubts": ["Some of these results are doubtful; see the notes after them."], "r²SCAN+rVV10": {"reaction_energy_eV": -3.31}, "notes_on_the_results": {"doubts": ["Its top is a constrained structure, and no saddle.", "Its top is a structure with the whole precursor held where its way in between the inhibitors was hardest in the learned potential. That top, and so the barrier, are those of getting in between the inhibitors, and not of the change in bonds.", "The search moved inhibitors by up to 3.2 Å across the face, and the energies include that. No barrier to those moves was calculated, so the layer may block more than this shows.", "Other bonds changed too, or an inhibitor was pushed up, and the energies include that."]}}]}}, "precursor_on_a_layer_with_one_molecule_missing": {"W(110)": {"note": "These take the layer as given, though r²SCAN+rVV10 doesn't show it to stay at 150 or 250 or 350 °C.", "cell": "1.48 nm², with 126 atoms in the slab and its layer, 2×2 k-points and a cutoff of 510 eV", "not_searched": ["No further reaction was searched, since in the learned potential the precursor reacts freely with the face itself."], "whole_molecule": {"held_by": "bonding of its Mo to the face's W, bonding of its C to the face's W and bonding of its H to the face's W", "shortest_distances_Å": {"its Mo to the face's W": 2.57, "its C to the face's W": 2.09}, "height_of_its_Mo_above_the_undisturbed_layer's_highest_heavy_atom_Å": -2.7, "bader_charge_of_the_bound_molecule_e": -1.85, "binding_energy_eV": {"r²SCAN+rVV10": -4.41, "rev-vdW-DF2": -3.87, "optB88-vdW": -3.75, "spread": "0.66 eV (15%)"}, "vibrations": "estimated", "desorption": {"log10_prefactor_per_second_at_250_C": 19.1, "log10_rate_constant_per_second": {"r²SCAN+rVV10": [-33.5, -23.4, -16.6], "rev-vdW-DF2": [-27.1, -18.2, -12.2], "optB88-vdW": [-25.6, -17.0, -11.3], "spread": [7.9, 6.4, 5.3]}}}, "other_reactions": [{"equation": "MoCp₂H₂ → its products* (Mo–H parted)", "doubts": ["Some of these results are doubtful; see the notes after them."], "r²SCAN+rVV10": {"reaction_energy_eV": -3.61}, "notes_on_the_results": {"doubts": ["No barrier was found.", "At 250 °C its product mostly falls back.", "That nothing hinders its way from the gas is the learned potential's finding alone."]}}]}}, "comparison": {"about": "These are calculated steps on ideal slabs, and no forecast of whether or where a film grows, even where the methods agree. A rule that we built on such steps called 22 of 50 published cases of selective deposition rightly (44%), where always saying “no selectivity” gets 25. What follows comes from the same states as the rates above. The precursor's uptake is how often an empty site gains it for at least a second. Where the bound molecule stays that long, every collision is assumed to count, less any that a calculated saddle before that state turns back. Otherwise it's the collisions times the chance of its likeliest reaction that leaves its central atom there. It has a range where a product can fall back or carry that atom off, or where the whole molecule, if it ignored its neighbours, would fill most sites but leaves within a second, as the further step that uses that state up takes a second or no time. Where r²SCAN+rVV10 has a by-product leave within that second, its calculated exit is the further step, and gives no range. By our own criterion the inhibitor stays where a lone molecule takes the layer's form within 100 s at 100 Pa, and then can't return to the gas within a second. A form that loses an H to a metal, or an acidic one to a bare metallic nitride's N or a metal's adsorbed O (whose hop to the metal is assumed), stays instead unless it's over 0.2 eV uphill in free energy, with that H adsorbed or gone as H₂ at 0.1 Pa, and always where we lack the H's energy. The layer is then taken to be complete, unless heat removes one of its molecules, or takes one over the top of a scission on a metal (other than a β hydrogen's), within a second, which may only thin it, and the precursor then has no rate. Nor has it where a form that wouldn't last crosses such a top, or loses one of two fragments other than H, sooner than it returns to the gas. Otherwise, where no form stays the surface is taken to be clean, though a few molecules may still break there, and where only another form does, whose layer wasn't calculated, the precursor has no rate. A layer is full by our own cut-off on what a further molecule gains, and a missing molecule's site is as it was before the inhibitor came. Further bonds, cross-links and reactions of a molecule's leftover ligands are left out, and only a few sorts of loss were searched. A form that has given off a by-product is assumed not to return, though on a hydroxylated oxide it might, by taking a neighbouring OH's proton.", "the_inhibitor's_fate": {"W(110)": {"note": "These leave out a possible way of decomposing, which wasn't searched.", "r²SCAN+rVV10": ["thins or decomposes", "thins or decomposes", "thins or decomposes"], "rev-vdW-DF2": ["thins or decomposes", "thins or decomposes", "thins or decomposes"], "optB88-vdW": ["thins or decomposes", "thins or decomposes", "thins or decomposes"]}, "Si₃N₄": {"r²SCAN+rVV10": ["reacts too slowly to stay", "reacts too slowly to stay", "reacts too slowly to stay"], "rev-vdW-DF2": ["reacts too slowly to stay", "reacts too slowly to stay", "reacts too slowly to stay"], "optB88-vdW": ["reacts too slowly to stay", "reacts too slowly to stay", "reacts too slowly to stay"], "HSE06-D3(BJ)": ["reacts too slowly to stay", "reacts too slowly to stay", "reacts too slowly to stay"], "ωB97M-V": ["reacts too slowly to stay", "reacts too slowly to stay", "reacts too slowly to stay"]}}, "log10_of_the_precursor's_uptake_on_W(110)_over_that_on_Si₃N₄": {"without the inhibitor": {"r²SCAN+rVV10": [21.8, 18.7, 16.6], "rev-vdW-DF2": [21.3, 18.3, 16.2], "optB88-vdW": [18.5, 16.1, 14.3], "spread": [3.3, 2.6, 2.3]}}, "at_250_C": {"the inhibitor": "By r²SCAN+rVV10, on W(110) the inhibitor thins or decomposes, and on Si₃N₄ it reacts too slowly to stay. On W(110) heat breaks up a better-held molecule of the layer in very roughly 10^-11 s (C₅H₁₄NSi* → CH₂* + C₄H₁₂NSi*, -0.3 eV), though its fragments may rejoin. What that leaves can differ from the calculated gap. On W(110) H₂ removes a better-held molecule of the layer in very roughly 10^2 s (C₅H₁₄NSi* + H₂ → SiMe₃(NMe₂) + H*, +0.5 eV), which may only thin it, as it's crowded. What that leaves can differ from the calculated gap.", "without the inhibitor": "By r²SCAN+rVV10, on W(110) the precursor binds by 5.5 eV and stays, and is assumed to be taken up at every collision, which is an upper limit, as any barrier on its way in is left out. On W(110) its bound state already has a bond far longer than in the gas, and so is partly reacted. On Si₃N₄ the precursor is taken up by reacting (N–H* + MoCp₂H₂ → N–MoH₂(C₅H₅)* + CpH), at under 10^-10 s⁻¹. Its calculated uptake is at least tenfold faster on W(110) by all 3 methods."}}, "run_times": {"about": "Measured hours of all the calculations that this pair draws on, most of which other records share. A card is a GPU.", "programs": ["dft", "dft", "PET-MAD-S 1.6.0", "simple-dftd3 1.7"], "r²SCAN+rVV10": {"core_hours": 1763.54, "card_hours": 0.19}, "rev-vdW-DF2": {"core_hours": 164.38}, "optB88-vdW": {"core_hours": 147.06}, "HSE06-D3(BJ)": {"core_hours": 15.25, "card_hours": 0.02}, "ωB97M-V": {"core_hours": 61.46, "card_hours": 0.05}, "searches, and other runs": {"core_hours": 481.07, "card_hours": 0.2}}}